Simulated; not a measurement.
{"material": "MoB on AlSb(110)", "family": "metallic compounds on III–V and II–VI semiconductors", "design": {"semiconductor": "AlSb", "face": "(110)", "contact": "MoB"}, "name": "MoB on AlSb(110)", "semiconductor": "AlSb", "semiconductor_face": "(110)", "contact": "MoB", "contact_structure": "relaxed from COD 9008953", "contact_space_group": "I4_1/amd", "spin": "none, so any magnetic order is left out", "terminating_element": null, "segregated_element": null, "method": "Periodic cells of alternating semiconductor and contact, each with two interfaces and its own orientation of the contact, which takes the strain. The learned potential PET-MAD chose each cell's endings and arrangement. Our DFT code then relaxed all but the semiconductor's middle in r²SCAN (PAW, 480 eV). A barrier joins r²SCAN's Fermi level to the bulk's HSE06 band edges through the electrostatic potential in that middle, with spin–orbit coupling in the valence edge. It and the interface energy are means of the cell's two interfaces. The interface energy is against the bulk semiconductor and the strained contact, whose strain energy is the learned potential's, at the chemical potentials given, which are in the middle of any range that is left free, and against the pure element for any added atoms. That with no reservoir has each cell at the potentials that favour it least, of those that the two crystals allow. A relaxation has settled once its forces are under 0.12 eV/Å and the next step promises under 0.03 eV, or once they are under 0.35 eV/Å and two steps have gained under 0.03 eV.", "check_against_measurements": {"summary": "This method failed its comparison with measurements on such contacts. Against 47 published barriers of cleanly laid contacts on III–V crystals, nearly all pure metals and two on an antimony-covered face, it was 0.30 eV off (root mean square), and 0.19 eV too low on average. The difference between two contacts on one crystal was 0.22 eV off, which is worse than the 0.17 eV of predicting none, though the difference between two semiconductors under one metal did beat that. These compounds, the ordered alloys and interface energies are unchecked. So these values are this method's, and aren't known to be a real contact's.", "properties": {}}, "notes": ["with one cell, the barrier is that of the arrangement found, and another search could give a different one", "every interface is clean and at 0 K; the search lets the outer 3 to 4 Å of each crystal mix, which for a reactive metal can take up most or all of the contact, as that may be only 11 Å thick", "the search is short and can miss the lowest arrangement, and the barriers have no image lowering or band bending", "the k-mesh is shifted to leave out the zone's centre, so states at a band's very edge aren't sampled; a negative barrier means that the Fermi level lies in the band, and its size is rough", "VASP supplied the band edges' small steps from the k-mesh to the true extrema, and the spin–orbit shift"], "electron_barrier_eV": 0.7, "hole_barrier_eV": 0.87, "hse06_band_gap_eV": 1.57, "interface_energy_J_per_m2": 1.45, "interface_energy_with_no_reservoir_J_per_m2": 1.51, "values_are": "means over the cells", "cells_without_a_result": 0, "barrier_standard_error_eV": 0.14, "barrier_standard_error_is": "from the 0.14 eV by which such a contact's cells usually scatter", "chemical_potentials_against_the_elements_eV": {"Al": -0.27, "Sb": -0.27, "Mo": -0.53, "B": -0.53}, "cells": [{"contact_face": "(001)", "contact_strains_percent": [5.2, -0.8], "area_angstrom2": 81.0, "formula": "Al42B80Mo80Sb40", "electron_barrier_eV": 0.7, "hole_barrier_eV": 0.87, "interface_energy_J_per_m2": 1.45, "rough_electron_barriers_at_the_semiconductors_upper_and_lower_faces_from_the_field_in_its_middle_eV": [0.59, 0.81], "k_mesh": [4, 2, 1], "largest_force_eV_per_angstrom": 0.097, "relaxation_settled": true, "thickest_mixed_layer_angstrom": 0.0, "contact_atoms": 160, "contact_atoms_over_3.6_angstrom_from_the_semiconductors": 128, "structure_from_the_learned_potential": {"lattice_angstrom": [[0.0, 6.18, 0.0], [-13.11, 0.0, 0.0], [-3.028, -1.616, 49.376]], "species": ["Mo", "Mo", "Mo", "Mo", "Mo", "Mo", "Mo", "Mo", "B", "B", "B", "B", "B", "B", "B", "B", "B", "B", "B", "B", "B", "B", "B", "B", "Mo", "Mo", "Mo", "Mo", "Mo", "Mo", "Mo", "Mo", "Al", "Al", "Al", "Al", "Al", "Sb", "Sb", "Sb", "Al", "Sb", "Sb", "Sb", "Al", "Al", "Sb", "Al", "Al", "Al", "Sb", "Sb", "Al", "Al", "Al", "Sb", "Sb", "Sb", "Al", "Al", "Al", "Sb", "Sb", "Sb", "Al", "Al", "Al", "Sb", "Sb", "Sb", "Al", "Al", "Al", "Sb", "Sb", "Sb", "Al", "Al", "Al", "Sb", "Sb", "Sb", "Al", "Al", "Al", "Sb", "Sb", "Sb", "Al", "Al", "Al", "Sb", "Sb", "Sb", "Sb", "Al", "Al", "Sb", "Al", "Sb", "Al", "Al", "Al", "Sb", "Sb", "Sb", "Sb", "Sb", "Sb", "Sb", "Al", "Al", "Al", "Al", "Mo", "Mo", "Mo", "Mo", "Mo", "Mo", "Mo", "Mo", "B", "B", "B", "B", "B", "B", "B", "B", "B", "B", "B", "B", "B", "B", "B", "B", "Mo", "Mo", "Mo", "Mo", "Mo", "Mo", "Mo", "Mo", "Mo", "Mo", "Mo", "Mo", "Mo", "Mo", "Mo", "Mo", "B", "B", "B", "B", "B", "B", "B", "B", "B", "B", "B", "B", "B", "B", "B", "B", "Mo", "Mo", "Mo", "Mo", "Mo", "Mo", "Mo", "Mo", "Mo", "Mo", "Mo", "Mo", "Mo", "Mo", "Mo", "Mo", "B", "B", "B", "B", "B", "B", "B", "B", "B", "B", "B", "B", "B", "B", "B", "B", "Mo", "Mo", "Mo", "Mo", "Mo", "Mo", "Mo", "Mo", "Mo", "Mo", "Mo", "Mo", "Mo", "Mo", "Mo", "Mo", "B", "B", "B", "B", "B", "B", "B", "B", "B", "B", "B", "B", "B", "B", "B", "B", "Mo", "Mo", "Mo", "Mo", "Mo", "Mo", "Mo", "Mo"], "cartesian_positions_angstrom": [[-4.528, 1.96, -16.472], [-7.804, 1.955, -16.446], [-4.52, 5.053, -16.449], [-7.809, 5.053, -16.437], [-1.231, 1.956, -16.426], [-11.087, 1.956, -16.42], [-11.086, 5.047, -16.4], [-1.237, 5.049, -16.402], [-2.881, 3.506, -15.746], [-2.885, 0.41, -15.745], [-6.167, 0.414, -15.746], [-6.169, 3.502, -15.75], [-9.443, 3.504, -15.722], [-9.439, 0.407, -15.719], [-12.721, 3.503, -15.688], [-12.724, 0.406, -15.685], [-2.891, 1.96, -14.811], [-9.433, 1.955, -14.784], [-6.162, 5.047, -14.777], [-12.724, 1.954, -14.747], [-2.891, 5.047, -14.756], [-6.168, 1.96, -14.759], [-9.437, 5.046, -14.73], [-12.729, 5.044, -14.704], [-4.528, 3.487, -14.076], [-4.536, 0.435, -14.069], [-7.797, 3.498, -14.045], [-7.777, 0.41, -14.026], [-11.067, 3.483, -13.997], [-11.064, 0.419, -13.988], [-1.273, 3.475, -13.993], [-1.294, 0.426, -13.981], [-6.077, 5.047, -12.466], [-3.016, 5.043, -12.439], [-12.732, 5.057, -12.399], [-9.373, 5.056, -12.393], [-6.186, 1.984, -12.359], [-9.384, 1.936, -12.121], [-2.97, 1.944, -12.132], [-12.668, 1.929, -12.107], [-6.51, 3.008, -9.98], [-4.4, 4.804, -9.913], [-8.726, 4.621, -9.782], [-13.086, 4.59, -9.764], [-10.881, 3.023, -9.743], [-2.281, 3.16, -9.71], [-6.543, 1.591, -7.674], [-8.695, 6.192, -7.636], [-4.4, 0.028, -7.63], [-0.0, 6.186, -7.634], [-2.197, 1.518, -7.628], [-10.908, 1.476, -7.613], [-10.925, 3.09, -5.463], [-6.555, 3.09, -5.463], [-2.185, 3.09, -5.463], [-13.11, 4.635, -5.463], [-8.74, 4.635, -5.463], [-4.37, 4.635, -5.463], [-8.74, 0.0, -3.278], [-4.37, 0.0, -3.278], [-13.11, 0.0, -3.278], [-10.925, 1.545, -3.278], [-6.555, 1.545, -3.278], [-2.185, 1.545, -3.278], [-6.555, 3.09, -1.092], [-2.185, 3.09, -1.092], [-10.925, 3.09, -1.092], [-8.74, 4.635, -1.092], [-4.37, 4.635, -1.092], [0.0, 4.635, -1.092], [-4.37, 0.0, 1.092], [-13.11, 0.0, 1.092], [-8.74, 0.0, 1.092], [-6.555, 1.545, 1.092], [-2.185, 1.545, 1.092], [-10.925, 1.545, 1.092], [-2.185, 3.09, 3.278], [-10.925, 3.09, 3.278], [-6.555, 3.09, 3.278], [-4.37, 4.635, 3.278], [0.0, 4.635, 3.278], [-8.74, 4.635, 3.278], [-13.11, 0.0, 5.463], [-8.74, 0.0, 5.463], [-4.37, 0.0, 5.463], [-2.185, 1.545, 5.463], [-10.925, 1.545, 5.463], [-6.555, 1.545, 5.463], [-6.544, 3.096, 7.627], [-2.18, 3.094, 7.63], [-10.918, 3.105, 7.63], [-8.721, 4.631, 7.655], [-0.002, 4.633, 7.657], [-4.359, 4.635, 7.669], [-10.911, 1.495, 9.784], [-13.104, 0.016, 9.816], [-8.727, 6.184, 9.82], [-6.538, 1.538, 9.813], [-4.359, 0.024, 9.831], [-2.18, 1.553, 9.829], [-6.49, 3.174, 11.908], [-2.183, 3.202, 11.924], [-10.905, 2.974, 11.959], [-8.763, 4.613, 11.978], [-13.019, 4.639, 11.979], [-4.35, 4.833, 12.155], [-9.237, 1.874, 14.333], [-12.429, 1.876, 14.334], [-5.951, 1.883, 14.353], [-2.62, 1.878, 14.355], [-9.174, 4.999, 14.631], [-12.502, 4.994, 14.632], [-5.821, 4.973, 14.703], [-2.725, 4.966, 14.714], [-10.84, 0.359, 16.224], [-7.527, 0.36, 16.235], [-1.032, 0.362, 16.24], [-10.835, 3.422, 16.233], [-7.547, 3.413, 16.239], [-1.008, 3.41, 16.243], [-4.278, 3.394, 16.279], [-4.278, 0.377, 16.292], [-9.188, 4.979, 16.953], [-12.484, 4.979, 16.956], [-5.912, 4.977, 16.996], [-2.645, 4.977, 16.999], [-9.195, 1.889, 17.005], [-12.476, 1.889, 17.013], [-5.922, 1.89, 17.056], [-2.639, 1.89, 17.058], [-9.193, 0.337, 17.941], [-9.196, 3.438, 17.943], [-12.475, 0.337, 17.947], [-12.471, 3.438, 17.948], [-2.633, 3.438, 17.986], [-5.924, 3.438, 17.984], [-2.638, 0.337, 17.99], [-5.92, 0.337, 17.988], [-10.833, 4.98, 18.639], [-7.565, 4.978, 18.651], [-0.993, 4.978, 18.653], [-4.279, 4.974, 18.669], [-10.832, 1.887, 18.662], [-7.572, 1.887, 18.674], [-0.988, 1.887, 18.678], [-4.28, 1.891, 18.71], [-5.923, 3.434, 20.45], [-2.632, 3.434, 20.45], [-12.464, 3.434, 20.437], [-9.199, 3.435, 20.436], [-5.921, 0.342, 20.449], [-2.634, 0.342, 20.45], [-12.465, 0.342, 20.437], [-9.198, 0.342, 20.436], [-7.562, 1.887, 21.119], [-4.278, 1.887, 21.128], [-0.994, 1.887, 21.119], [-10.832, 1.887, 21.115], [-7.562, 4.978, 21.115], [-4.278, 4.977, 21.119], [-0.993, 4.977, 21.115], [-10.832, 4.977, 21.111], [-5.919, 1.888, 22.167], [-2.636, 1.888, 22.168], [-12.468, 1.888, 22.158], [-9.196, 1.888, 22.158], [-5.919, 4.978, 22.167], [-2.636, 4.978, 22.168], [-12.468, 4.978, 22.159], [-9.196, 4.978, 22.158], [-7.561, 3.434, 22.841], [-4.277, 3.435, 22.843], [-0.993, 3.434, 22.84], [-10.832, 3.435, 22.838], [-7.561, 0.343, 22.841], [-4.277, 0.343, 22.843], [-0.993, 0.343, 22.84], [-10.832, 0.343, 22.838], [-9.193, 1.887, 24.613], [-5.915, 1.887, 24.613], [-2.634, 1.887, 24.613], [-12.468, 1.887, 24.612], [-9.193, 4.978, 24.613], [-5.915, 4.977, 24.613], [-2.634, 4.977, 24.613], [-12.468, 4.977, 24.613], [-7.555, 0.341, 25.297], [-4.276, 0.341, 25.297], [-0.998, 0.341, 25.297], [-10.833, 0.341, 25.297], [-7.555, 3.431, 25.297], [-4.276, 3.431, 25.297], [-0.998, 3.431, 25.297], [-10.833, 3.431, 25.297], [-7.554, 1.886, 26.318], [-4.274, 1.886, 26.317], [-0.998, 1.886, 26.318], [-10.832, 1.886, 26.318], [-7.554, 4.976, 26.318], [-4.274, 4.976, 26.317], [-0.998, 4.976, 26.318], [-10.832, 4.976, 26.318], [-9.194, 0.341, 27.001], [-5.912, 0.341, 27.001], [-2.635, 0.341, 27.002], [-12.472, 0.341, 27.002], [-9.194, 3.432, 27.001], [-5.912, 3.432, 27.001], [-2.635, 3.431, 27.002], [-12.472, 3.431, 27.002], [-7.55, 1.887, 28.772], [-4.267, 1.887, 28.777], [-1.001, 1.887, 28.779], [-10.836, 1.887, 28.775], [-7.55, 4.976, 28.772], [-4.267, 4.976, 28.776], [-1.001, 4.976, 28.779], [-10.836, 4.977, 28.774], [-9.193, 0.341, 29.445], [-5.91, 0.341, 29.449], [-2.635, 0.341, 29.461], [-12.474, 0.341, 29.456], [-9.193, 3.431, 29.445], [-5.91, 3.431, 29.449], [-2.635, 3.43, 29.46], [-12.474, 3.431, 29.455], [-7.549, 0.342, 30.486], [-4.268, 0.341, 30.499], [-1.002, 0.341, 30.502], [-10.838, 0.342, 30.494], [-7.549, 3.432, 30.491], [-4.268, 3.432, 30.503], [-1.001, 3.431, 30.505], [-10.838, 3.432, 30.495], [-9.195, 1.889, 31.166], [-5.905, 1.889, 31.169], [-2.633, 1.889, 31.186], [-12.478, 1.888, 31.178], [-9.194, 4.978, 31.165], [-5.905, 4.978, 31.168], [-2.633, 4.976, 31.184], [-12.478, 4.977, 31.177]]}, "structure_relaxed_in_r2scan": {"lattice_angstrom": [[0.0, 6.18, 0.0], [-13.11, 0.0, 0.0], [-3.023, -1.6, 49.403]], "species": ["Mo", "Mo", "Mo", "Mo", "Mo", "Mo", "Mo", "Mo", "B", "B", "B", "B", "B", "B", "B", "B", "B", "B", "B", "B", "B", "B", "B", "B", "Mo", "Mo", "Mo", "Mo", "Mo", "Mo", "Mo", "Mo", "Al", "Al", "Al", "Al", "Al", "Sb", "Sb", "Sb", "Al", "Sb", "Sb", "Sb", "Al", "Al", "Sb", "Al", "Al", "Al", "Sb", "Sb", "Al", "Al", "Al", "Sb", "Sb", "Sb", "Al", "Al", "Al", "Sb", "Sb", "Sb", "Al", "Al", "Al", "Sb", "Sb", "Sb", "Al", "Al", "Al", "Sb", "Sb", "Sb", "Al", "Al", "Al", "Sb", "Sb", "Sb", "Al", "Al", "Al", "Sb", "Sb", "Sb", "Al", "Al", "Al", "Sb", "Sb", "Sb", "Sb", "Al", "Al", "Sb", "Al", "Sb", "Al", "Al", "Al", "Sb", "Sb", "Sb", "Sb", "Sb", "Sb", "Sb", "Al", "Al", "Al", "Al", "Mo", "Mo", "Mo", "Mo", "Mo", "Mo", "Mo", "Mo", "B", "B", "B", "B", "B", "B", "B", "B", "B", "B", "B", "B", "B", "B", "B", "B", "Mo", "Mo", "Mo", "Mo", "Mo", "Mo", "Mo", "Mo", "Mo", "Mo", "Mo", "Mo", "Mo", "Mo", "Mo", "Mo", "B", "B", "B", "B", "B", "B", "B", "B", "B", "B", "B", "B", "B", "B", "B", "B", "Mo", "Mo", "Mo", "Mo", "Mo", "Mo", "Mo", "Mo", "Mo", "Mo", "Mo", "Mo", "Mo", "Mo", "Mo", "Mo", "B", "B", "B", "B", "B", "B", "B", "B", "B", "B", "B", "B", "B", "B", "B", "B", "Mo", "Mo", "Mo", "Mo", "Mo", "Mo", "Mo", "Mo", "Mo", "Mo", "Mo", "Mo", "Mo", "Mo", "Mo", "Mo", "B", "B", "B", "B", "B", "B", "B", "B", "B", "B", "B", "B", "B", "B", "B", "B", "Mo", "Mo", "Mo", "Mo", "Mo", "Mo", "Mo", "Mo"], "cartesian_positions_angstrom": [[-4.54, 1.942, -16.475], [-7.813, 1.942, -16.449], [-4.532, 5.027, -16.453], [-7.808, 5.028, -16.437], [-1.243, 1.944, -16.432], [-11.094, 1.941, -16.414], [-11.096, 5.036, -16.383], [-1.254, 5.03, -16.401], [-2.889, 3.489, -15.743], [-2.896, 0.392, -15.751], [-6.173, 0.398, -15.749], [-6.176, 3.485, -15.741], [-9.451, 3.491, -15.712], [-9.444, 0.391, -15.712], [-12.728, 3.494, -15.679], [-12.734, 0.392, -15.675], [-2.907, 1.939, -14.803], [-9.434, 1.938, -14.759], [-6.166, 5.028, -14.765], [-12.734, 1.942, -14.732], [-2.902, 5.029, -14.741], [-6.175, 1.944, -14.737], [-9.442, 5.031, -14.71], [-12.741, 5.036, -14.681], [-4.534, 3.476, -14.078], [-4.547, 0.416, -14.086], [-7.804, 3.483, -14.043], [-7.771, 0.385, -14.049], [-11.078, 3.475, -13.986], [-11.067, 0.409, -13.969], [-1.272, 3.47, -13.989], [-1.311, 0.405, -13.992], [-6.083, 5.031, -12.458], [-3.038, 5.048, -12.413], [-12.755, 5.088, -12.361], [-9.352, 5.07, -12.366], [-6.182, 1.909, -12.34], [-9.337, 1.892, -12.099], [-3.002, 1.922, -12.147], [-12.676, 1.919, -12.081], [-6.516, 2.97, -9.999], [-4.369, 4.794, -9.924], [-8.742, 4.61, -9.779], [-13.083, 4.633, -9.746], [-10.914, 3.028, -9.801], [-2.235, 3.149, -9.731], [-6.542, 1.589, -7.67], [-8.715, 6.197, -7.645], [-4.377, 0.034, -7.638], [0.019, 6.207, -7.618], [-2.181, 1.533, -7.628], [-10.907, 1.513, -7.624], [-10.925, 3.09, -5.463], [-6.555, 3.09, -5.463], [-2.185, 3.09, -5.463], [-13.11, 4.635, -5.463], [-8.74, 4.635, -5.463], [-4.37, 4.635, -5.463], [-8.74, 0.0, -3.278], [-4.37, 0.0, -3.278], [-13.11, 0.0, -3.278], [-10.925, 1.545, -3.278], [-6.555, 1.545, -3.278], [-2.185, 1.545, -3.278], [-6.555, 3.09, -1.092], [-2.185, 3.09, -1.092], [-10.925, 3.09, -1.092], [-8.74, 4.635, -1.092], [-4.37, 4.635, -1.092], [0.0, 4.635, -1.092], [-4.37, 0.0, 1.092], [-13.11, 0.0, 1.092], [-8.74, 0.0, 1.092], [-6.555, 1.545, 1.092], [-2.185, 1.545, 1.092], [-10.925, 1.545, 1.092], [-2.185, 3.09, 3.278], [-10.925, 3.09, 3.278], [-6.555, 3.09, 3.278], [-4.37, 4.635, 3.278], [0.0, 4.635, 3.278], [-8.74, 4.635, 3.278], [-13.11, 0.0, 5.463], [-8.74, 0.0, 5.463], [-4.37, 0.0, 5.463], [-2.185, 1.545, 5.463], [-10.925, 1.545, 5.463], [-6.555, 1.545, 5.463], [-6.535, 3.096, 7.638], [-2.182, 3.094, 7.641], [-10.916, 3.114, 7.629], [-8.717, 4.636, 7.646], [-0.004, 4.641, 7.651], [-4.357, 4.651, 7.678], [-10.905, 1.531, 9.775], [-13.076, 0.024, 9.82], [-8.737, 6.201, 9.81], [-6.542, 1.552, 9.83], [-4.353, 0.036, 9.865], [-2.164, 1.56, 9.841], [-6.555, 3.138, 11.968], [-2.127, 3.155, 11.981], [-10.884, 2.96, 12.005], [-8.779, 4.651, 11.964], [-12.993, 4.647, 11.972], [-4.352, 4.778, 12.163], [-9.231, 1.876, 14.293], [-12.447, 1.878, 14.296], [-5.955, 1.898, 14.376], [-2.626, 1.883, 14.387], [-9.171, 5.031, 14.601], [-12.518, 5.029, 14.602], [-5.787, 4.987, 14.683], [-2.777, 4.977, 14.692], [-10.84, 0.369, 16.189], [-7.52, 0.352, 16.235], [-1.045, 0.352, 16.243], [-10.838, 3.417, 16.213], [-7.541, 3.425, 16.231], [-1.027, 3.424, 16.235], [-4.286, 3.382, 16.284], [-4.281, 0.355, 16.322], [-9.187, 4.98, 16.924], [-12.491, 4.978, 16.926], [-5.91, 4.97, 16.984], [-2.654, 4.969, 16.987], [-9.189, 1.892, 16.968], [-12.488, 1.891, 16.973], [-5.915, 1.878, 17.04], [-2.65, 1.878, 17.044], [-9.194, 0.339, 17.91], [-9.197, 3.437, 17.917], [-12.482, 0.338, 17.915], [-12.479, 3.437, 17.92], [-2.641, 3.427, 17.98], [-5.925, 3.428, 17.978], [-2.641, 0.332, 17.988], [-5.923, 0.332, 17.983], [-10.838, 4.981, 18.606], [-7.56, 4.969, 18.635], [-1.007, 4.967, 18.639], [-4.281, 4.957, 18.666], [-10.836, 1.889, 18.63], [-7.569, 1.888, 18.661], [-0.997, 1.888, 18.665], [-4.282, 1.884, 18.712], [-5.927, 3.428, 20.427], [-2.636, 3.428, 20.429], [-12.471, 3.431, 20.401], [-9.201, 3.431, 20.4], [-5.927, 0.338, 20.431], [-2.637, 0.338, 20.433], [-12.475, 0.342, 20.405], [-9.199, 0.342, 20.403], [-7.565, 1.884, 21.122], [-4.282, 1.883, 21.141], [-0.998, 1.884, 21.124], [-10.837, 1.885, 21.108], [-7.569, 4.976, 21.114], [-4.282, 4.974, 21.128], [-0.994, 4.975, 21.116], [-10.836, 4.977, 21.103], [-5.924, 1.884, 22.162], [-2.638, 1.883, 22.164], [-12.471, 1.886, 22.142], [-9.202, 1.885, 22.141], [-5.924, 4.974, 22.158], [-2.638, 4.974, 22.16], [-12.472, 4.976, 22.14], [-9.201, 4.976, 22.138], [-7.566, 3.43, 22.838], [-4.281, 3.431, 22.848], [-0.995, 3.43, 22.838], [-10.837, 3.429, 22.829], [-7.565, 0.34, 22.839], [-4.282, 0.339, 22.847], [-0.996, 0.34, 22.84], [-10.838, 0.341, 22.83], [-9.198, 1.885, 24.618], [-5.922, 1.886, 24.624], [-2.636, 1.885, 24.625], [-12.474, 1.885, 24.619], [-9.201, 4.976, 24.617], [-5.923, 4.974, 24.622], [-2.636, 4.974, 24.623], [-12.472, 4.975, 24.618], [-7.561, 0.34, 25.299], [-4.279, 0.341, 25.302], [-0.999, 0.34, 25.302], [-10.837, 0.341, 25.298], [-7.561, 3.431, 25.299], [-4.278, 3.43, 25.302], [-0.999, 3.43, 25.3], [-10.836, 3.43, 25.297], [-7.559, 1.885, 26.328], [-4.277, 1.885, 26.331], [-1.001, 1.885, 26.332], [-10.838, 1.885, 26.327], [-7.559, 4.976, 26.328], [-4.278, 4.975, 26.33], [-1.001, 4.975, 26.332], [-10.838, 4.975, 26.328], [-9.2, 0.341, 27.004], [-5.918, 0.341, 27.005], [-2.638, 0.34, 27.011], [-12.473, 0.341, 27.008], [-9.2, 3.43, 27.007], [-5.917, 3.43, 27.008], [-2.636, 3.43, 27.011], [-12.476, 3.43, 27.01], [-7.553, 1.886, 28.781], [-4.272, 1.886, 28.793], [-1.004, 1.885, 28.797], [-10.844, 1.886, 28.787], [-7.554, 4.975, 28.781], [-4.274, 4.977, 28.792], [-1.003, 4.976, 28.796], [-10.844, 4.976, 28.786], [-9.199, 0.34, 29.466], [-5.915, 0.34, 29.469], [-2.638, 0.341, 29.488], [-12.476, 0.34, 29.482], [-9.198, 3.431, 29.466], [-5.915, 3.43, 29.472], [-2.638, 3.432, 29.489], [-12.477, 3.431, 29.483], [-7.553, 0.34, 30.49], [-4.274, 0.341, 30.51], [-1.004, 0.34, 30.516], [-10.842, 0.34, 30.502], [-7.554, 3.432, 30.498], [-4.272, 3.431, 30.518], [-1.004, 3.432, 30.524], [-10.843, 3.43, 30.506], [-9.197, 1.885, 31.198], [-5.916, 1.884, 31.203], [-2.638, 1.887, 31.228], [-12.478, 1.885, 31.219], [-9.198, 4.975, 31.199], [-5.914, 4.976, 31.204], [-2.64, 4.976, 31.228], [-12.476, 4.977, 31.219]]}}], "notes_on_the_results": {"notes": ["the search could add or remove atoms at the chemical potentials given, as if from a reservoir, and the interface energy includes what that gained; had the two crystals been their only source, with pure elements left over, the same cells would give 1.51 J/m², or less if those elements reacted in turn"]}, "run_times": ["structure search with the learned potential PET-MAD, 2 runs (127 to 242 atoms): 1,184 to 1,194 s each on 16 vCPUs (AMD EPYC).", "r²SCAN relaxation in our DFT code (242 atoms): 733 s on 16 vCPUs (AMD EPYC).", "r²SCAN single point in our DFT code (242 atoms): 579 s on 60 vCPUs (AMD EPYC)."]}